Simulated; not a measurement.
{"formula": "AgMnS2", "space_group": "P6_3/mmc", "property": "altermagnetism and spin splitting", "method": {"name": "r²SCAN", "program": "dft", "known_error": "Its classing of a given order agreed with a second analysis for all 137 antiferromagnets in our tests, and r²SCAN overstated the largest splitting by 40% in the one metal that we set against photoemission (Yang et al., arXiv:2405.12575)."}, "notes": ["The remaining notes are on the crystal's structure and ground state.", "Without a U, r²SCAN can turn an insulating sulfide or selenide with moments into a metal, as r²SCAN did GaV₄S₈ in our tests, though most such metals had no gap in HSE06 either.", "r²SCAN can give a metal moments that are too large, or that the real one lacks, and can choose the wrong order."], "caution": "Some of these results are doubtful; see the notes after them.", "values": {"is_altermagnet": true, "largest_spin_moment_within_a_sphere_μB": 3.77, "wave_type": "g", "mean_splitting_in_the_top_1_eV_of_filled_states_eV": 0.009, "mean_splitting_in_the_bottom_1_eV_of_empty_states_eV": 0.005, "largest_splitting_in_those_filled_states_eV": 0.049, "largest_spin_polarisation_of_a_current_percent": 0, "is_clearly_below_other_sorts_of_order": false, "best_other_order_less_best_altermagnet_meV_per_magnetic_atom": -3.3}, "structure": {"cell": {"a": 3.55, "c": 14.707}, "sites": [["Ag", "2c", "1/3", "2/3", 0.25], ["Mn", "2a", 0, 0, 0], ["S", "4f", "1/3", "2/3", 0.0895]], "relaxed_in": "r²SCAN", "starting_structure": "a calculated one from the Alexandria database"}, "ground_state": {"method": "r²SCAN", "program": "dft", "energy_above_hull_meV_per_atom": 32, "magnetic_order": "antiferromagnetic", "kind_of_order_is_decided_in_this_method": false}, "notes_on_the_results": {"notes": ["In the calculated order, spins are parallel out to 7.10 Å, and opposed in all of the Mn–Mn pairs at 7.35 Å and in all at 8.17 Å. The real crystal's pattern can be another.", "It is an altermagnet, of g-wave type. No translation or inversion takes one spin's atoms to the other's, but a sixfold screw rotation does. So the two spins' bands are split, with a sign that changes across four surfaces through Γ. Of the orders that were searched, the best that isn't an altermagnet lies within 4 meV per Mn of it, which is too close to rank. That compares the best order of each sort on the structure and k-points of the search's rougher runs, and so leaves out what each gains by relaxing. The two oppose about the same shares of the near pairs of spins, so a list of orders by those shares may show them as one. An order that alternates from cell to cell is no altermagnet. For each of the 3 distinct ways to double the cell, the one that is most like this order was also run, with no atom moved from this order's own relaxed structure. The lowest of those, which alternates across the (001) planes, lies within 4 meV per Mn of it, which is too close to rank. The energy that is given for the best other order counts the lowest of the doubled cells too.", "The splittings leave out spin–orbit coupling, and are between each band and the same band of the other spin at its k-point. A mean splitting is over a mesh of 1,009 k-points that is skewed to keep off the planes where symmetry allows no splitting. The largest splitting found in the top 1 eV of the filled states is 0.049 eV, between −0.54 and −0.50 eV from the Fermi level, at a point near k = (0.36, 0.02, 0.21). Bands are paired in order of energy, which understates a splitting where they cross. By its symmetry, a current is unpolarised in every direction. Here k is in the reciprocal axes of the conventional cell.", "The remaining notes are on the crystal's structure and ground state.", "The magnetic order is undecided, since the lowest states are too close to rank with confidence.", "The Mn ions lie on a symmetry axis and, by a rough count from the net moment, may have their d level partly filled, and no run started from a Jahn–Teller distortion that alternates from ion to ion. So r²SCAN could have missed a gap that needs such a distortion, or an order of the orbitals or charges."]}, "run_times": {"this_property": ["r²SCAN single point with band energies (8 atoms, 784 k-points, bands at 504 k-points, spin-polarised): 22 s on 16 vCPUs (AMD EPYC).", "r²SCAN single point, 4 runs (spin-polarised): from 8 s (8 atoms, 576 k-points) to 36 s (16 atoms, 288 k-points) on 16 vCPUs (AMD EPYC), summing to 88 s.", "Together these used 29 vCPU-minutes."]}}